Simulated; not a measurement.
{"formula": "MgNiCl4", "space_group": "Imma", "property": "effective masses", "method": {"name": "r²SCAN+U without spin–orbit coupling or phonons, as the bare bands' conductivity masses, averaged over each edge's carriers at 300 K", "program": "The DFT code and BoltzTraP2 26.3.1"}, "notes": ["A carrier's mass is the harmonic mean over directions.", "The distance to the next band is the least at one k-point, among the states within 0.1 eV of the edge.", "The moments are held in their order, which a real crystal may have lost at 300 K. Another order, even of nearly the same energy, can halve or double a heavy mass.", "Values are capped at 50 mₑ. A heavier mass is only rough, and the interpolation's noise can make it far too light.", "These masses can depend strongly on the U, and with the same U two codes differed by a quarter in one of our tests. Real carriers in such a crystal may hop as small polarons, which are left out.", "The remaining notes are on the crystal's structure and ground state.", "In our tests on five chlorides and bromides, the gap in r²SCAN with a U was up to 1.5 eV too narrow.", "r²SCAN+U can choose the wrong magnetic order, or give one to a crystal that really has none."], "caution": "Some of these results are doubtful; see the notes after them.", "structure": {"cell": {"a": 7.053, "b": 7.267, "c": 10.096}, "sites": [["Mg", "4a", 0, 0, 0], ["Ni", "4c", 0.25, 0.25, 0.25], ["Cl", "8h", 0, 0.0208, 0.247], ["Cl", "8i", 0.2428, 0.25, 0.0095]], "relaxed_in": "r²SCAN+U (U = 2.4 eV on Ni)", "starting_structure": "a calculated one from the Alexandria database"}, "values": {"electron_mass_mₑ": 4.9, "electron_masses_by_direction_mₑ": {"along a": 2.1, "along b": 7.0, "along c": "over 50"}, "electron_density_of_states_mass_mₑ": 8.8, "effective_density_of_conduction_states_at_300_K_per_cm3": 6.6e+20, "distance_to_the_next_conduction_band_of_its_spin_eV": 0.0, "hole_mass_mₑ": 1.9, "hole_masses_by_direction_mₑ": {"along a": 0.66, "along b": 26, "along c": "over 50"}, "hole_density_of_states_mass_mₑ": 6.1, "effective_density_of_valence_states_at_300_K_per_cm3": 3.8e+20, "distance_to_the_next_valence_band_of_its_spin_eV": 0.0}, "ground_state": {"method": "r²SCAN+U", "program": "dft", "energy_above_hull_meV_per_atom": 8, "magnetic_order": "antiferromagnetic"}, "notes_on_the_results": {"notes": ["Electrons: 2.13 mₑ along a, 6.98 along b and 620 along c, with a harmonic mean of 4.88. Their density-of-states mass, with all bands and valleys, is 8.82 mₑ. At the edge's own wavevector, the next band of its spin lies 0.02 eV higher. Among the states within 0.1 eV of the edge, that vertical distance falls to zero.", "Holes: 0.66 mₑ along a, 25.5 along b and over 140 along c, with a harmonic mean of 1.91. Their density-of-states mass, with all bands and valleys, is 6.09 mₑ. At the edge's own wavevector, the next band of its spin lies 0.20 eV lower. Among the states within 0.1 eV of the edge, that vertical distance falls to zero.", "The magnetic cell is twice as large as the crystal's primitive cell. That folds the bands, so the next band can be the same one, brought from another wavevector."], "on_the_method": {"known_error": "We have no test on magnets or on bands as narrow as its electrons', whose masses depend strongly on the functional and the U, and whose real carriers often hop as small polarons."}}, "run_times": {"this_property": ["r²SCAN+U single point with band energies, 6 runs (24 atoms, 72 k-points, spin-polarised): from 20 s (bands at 2 k-points) to 3.0 min (bands at 320 k-points) on 16 vCPUs (Intel Xeon), summing to 8.2 min.", "BoltzTraP2, band interpolation and Boltzmann transport (24 atoms, 22 bands, 393 irreducible k-points): 5 s on 4 vCPUs (AMD EPYC).", "Together these used 2.2 vCPU-hours."]}}